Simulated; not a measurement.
{"formula": "MnSn2F11", "space_group": "C2", "property": "Bader charges", "method": {"name": "r²SCAN+U (U = 1.7 eV on Mn), with Bader's analysis of the density", "program": "our DFT code", "known_error": "In our tests on over 100 crystals, our DFT code's and VASP's mean charges of an element differed by 0.01 e in the median, and by about 0.3 e at most, in perchlorates, where our DFT code's match a calculation with all the electrons."}, "notes": ["Sites are numbered by element in the order of the structure's list, and are given only where an element's atoms differ by 0.05 e or more.", "A Bader charge is not an oxidation state: in a salt it's usually smaller, and in an alloy it also counts how the atoms share the space.", "Our own script averages the atoms' charges, and gives any maximum of the density on a bond between two like atoms of a non-metal or metalloid to those atoms.", "The values leave out spin–orbit coupling.", "The remaining notes are on the crystal's structure and ground state.", "In our tests on five chlorides and bromides, the gap in r²SCAN with a U was up to 1.5 eV too narrow. We have tested no fluoride, whose gap may be several eV too narrow.", "r²SCAN+U can choose the wrong magnetic order, or give one to a crystal that really has none."], "structure": {"cell": {"a": 13.084, "b": 7.839, "c": 9.233, "beta": 131.18}, "sites": [["Mn", "2a", 0, 0, 0], ["Mn", "2b", 0, 0.3288, 0.5], ["Sn", "4c", 0.2304, 0.7888, 0.9376], ["Sn", "4c", 0.2494, 0.4886, 0.4442], ["F", "4c", 0.0547, 0.7025, 0.7313], ["F", "4c", 0.0784, 0.4929, 0.1918], ["F", "4c", 0.0906, 0.0059, 0.2569], ["F", "4c", 0.1064, 0.1267, 0.5224], ["F", "4c", 0.1022, 0.3284, 0.7626], ["F", "4c", 0.1132, 0.1912, 0.0254], ["F", "4c", 0.1396, 0.8472, 0.0481], ["F", "4c", 0.1434, 0.465, 0.5383], ["F", "4c", 0.1982, 0.8578, 0.6933], ["F", "4c", 0.2147, 0.7411, 0.467], ["F", "4c", 0.2522, 0.5464, 0.0527]], "relaxed_in": "r²SCAN+U (U = 1.7 eV on Mn)", "starting_structure": "a calculated one from the Alexandria database"}, "values": {"mean_charges_e": {"Mn": 2.12, "Sn": 2.88, "F": -0.72}, "charges_of_unlike_sites_e": {"F1": -0.69, "F2": -0.69, "F3": -0.69, "F4": -0.73, "F5": -0.69, "F6": -0.72, "F7": -0.73, "F8": -0.73, "F9": -0.74, "F10": -0.74, "F11": -0.74}, "mean_basin_volumes_Å3": {"Mn": 7.7, "Sn": 9.3, "F": 13.8}}, "ground_state": {"method": "r²SCAN+U", "program": "our DFT code", "energy_above_hull_meV_per_atom": 67, "magnetic_order": "ferromagnetic"}, "run_times": {"this_property": ["Our DFT code, r²SCAN+U single point with Bader charges (28 atoms, 128 k-points, spin-polarised): 97 s on 16 vCPUs (AMD EPYC)."]}}